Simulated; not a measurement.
{"formula": "La6MgIn", "space_group": "P4/mmm", "property": "magnetic moments under pressure", "method": {"name": "r²SCAN, from cells of slightly less and more volume with the shape and atoms relaxed, at 0 K", "program": "dft", "known_error": "In our tests of r²SCAN on three strongly magnetic metals, the net moment's fall with pressure was within 12% of the measured one in two of them, but three times too small in YFe₂, and in 29 crystals whose d ln m/d ln V was 1 or more, another meta-GGA found no magnetic order in half, and typically differed by a factor of two in the rest."}, "caution": "Some of these results are doubtful; see the notes after them.", "values": {"log_moment_slope_with_log_volume": 3.99, "hydrostatic_bulk_modulus_GPa": 30.1}, "structure": {"cell": {"a": 5.834, "c": 7.853}, "sites": [["La", "1a", 0, 0, 0], ["La", "1b", 0, 0, 0.5], ["La", "4i", 0, 0.5, 0.2539], ["Mg", "1c", 0.5, 0.5, 0], ["In", "1d", 0.5, 0.5, 0.5]], "relaxed_in": "r²SCAN", "starting_structure": "a calculated one from the Alexandria database"}, "ground_state": {"method": "r²SCAN", "program": "dft", "energy_above_hull_meV_per_atom": 94, "magnetic_order": "antiferromagnetic", "kind_of_order_is_decided_in_this_method": false}, "notes_on_the_results": {"notes": ["With 2% less and more volume (steps of 0.02 in ln V), and the shape and atoms relaxed, in the same magnetic order, the pressure changes by +0.62 and −0.58 GPa, which is a bulk modulus of 30.1 GPa. Each 1% of volume changes a by 0.24% and c by 0.52%.", "The integral of the spin density's size, which is 0.23 μB per atom, changes by −7.45% when squeezed and by +8.50% when stretched, so d ln m/d ln V is 3.99.", "In this method a strain lowers the structure's energy, so it is mechanically unstable, and these results are for it with its symmetry kept.", "The remaining notes are on the crystal's structure and ground state.", "Started from a learned potential's guess instead, DFT relaxes the crystal into another form, with space group P4/mmm and 33.29 Å³ per atom, which is 68 meV per atom lower, and which the energy above the hull doesn't count.", "Only some starts reach its moments, and DFT often gives such a metal moments that the real one lacks, so this one's may not be real."]}, "run_times": {"this_property": ["r²SCAN relaxation in a fixed cell, 5 runs (16 atoms, 180 k-points, spin-polarised): from 37 s (1 step) to 2.4 min (3 steps) on 16 vCPUs (Intel Xeon), summing to 7.7 min."]}}